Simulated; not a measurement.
{"fragment": "SiHCH3", "formula": "SiCH4", "face": "MnP-type RhSi(011)", "about": "Part of a network of reactions for the thermal atomic layer deposition of RhSi on itself. The slab was cut from the crystal at rev-vdW-DF2's lattice (a = 5.570, b = 3.107, c = 6.393 Å), and is 7.0 Å thick, with its lowest 50% of atoms held and Si outermost. In rev-vdW-DF2 it had the lowest surface energy of 38 endings of 9 low-index faces that aren't polar, each in its smallest cell, at chemical potentials midway between those of the film's equilibria with its two neighbouring solids. In rev-vdW-DF2's tests of this slab with Cl, CO and an adatom, a finer k-mesh than the energies' moved an energy of adsorption by up to 0.02 eV (1.2%), and more held layers by 0.05 eV (3.8%), where the percentages are of those energies' mean size. The film is taken to be this form of the crystal, though it may grow in another, or be amorphous.", "method": "Plane-wave PAW DFT. rev-vdW-DF2 made the structures and vibrations, from starts that learned potentials proposed, and r²SCAN+rVV10, optB88-vdW and RPBE are single points on those structures. optB88-vdW is close kin to rev-vdW-DF2, so their agreement shows little, and RPBE has no dispersion, so it binds large fragments too weakly. A star marks what is adsorbed. Each fragment is alone in its cell on a clean face, where a film that grows is crowded and rough. Energies are electronic, with no zero-point energy unless they say so. The slab is Rh48Si48, with its lowest 48 atoms held, in a cell of 1.58 nm² by 25 Å, with a dipole correction. Its k-mesh is 2×2 shifted for structures and 2×2 shifted for energies, which are extrapolated from a Gaussian smearing of 0.2 eV. Each energy had a search for lower electronic states. rev-vdW-DF2's also tested for a magnet, and the other methods have spin only where it found one. Free molecules and solids were relaxed in rev-vdW-DF2 too, in cells and meshes of their own, and each method has one cutoff for them and the slab. Atoms count as bonded within 1.22 times the sum of their covalent radii plus 0.1 Å, and hollows of different stacking aren't told apart. Wavenumbers are with the slab held still, so by the reduced mass the stretch of a bond to one of its atoms is too low, by up to about half where that atom is much the lighter.", "search": "The learned potential PET-MAD relaxed 40 starts, which were made by docking it at random sites. It then tried 16 changes to the lowest. Another learned potential relaxed 96 more starts. DFT relaxed 5 of the proposed structures.", "known_errors": ["Against 9 binding energies of H, O and small molecules on Ru, Rh and Ir, derived from measurements, the mean absolute error was 0.33 eV (29% of the mean size) in rev-vdW-DF2, 0.49 (43%) in r²SCAN+rVV10, 0.33 (29%) in optB88-vdW and 0.29 (25%) in RPBE. In rev-vdW-DF2, all of them were too strong. RPBE's error is mostly that of NH₃ and two alkanes, which it binds too weakly or not at all. In rev-vdW-DF2, 7 differences between them of over 0.2 eV (0.61 on average) were 25% off, and 100% had the right sign. So rev-vdW-DF2 missed our pass mark (0.2 eV and 25%, with differences under 50% off and 85% right in sign). Trends between faces are barely tested. No measured case had a halogen, a precursor or a large ligand, or was on Mo or a compound.", "A random 75 early fragments were searched again, about three times as hard and from another seed. In rev-vdW-DF2 that found a state over 0.1 eV lower (3% of a mean formation energy) in 6 of them, by at most 0.8 eV. The larger ones among them had had about 50 to 65 starts on PET-MAD, where later ones have 112."], "formation_energy_eV": {"reaction": "CH4(g) + SiH4(g) → SiHCH3* + 2 H2(g)", "rev-vdW-DF2": -0.84, "r²SCAN+rVV10": -0.88, "optB88-vdW": -0.76, "RPBE": -0.13, "range": "0.75 eV, 115% of their mean size (0.12 eV without RPBE)", "signs": "agree"}, "in_rev-vdW-DF2": {"bonded": "Si to 2 Rh", "bonds_to_the_slab_Å": {"Si5–Rh(s)": [2.38, 2.38]}, "own_bonds_Å": {"C1–H2": 1.1, "C1–H3": 1.1, "C1–H4": 1.1, "C1–Si5": 1.88, "Si5–H6": 1.51}, "bader_charge_e": 0.51, "bader_charges_e": {"C1": -0.72, "H2": 0.02, "H3": 0.02, "H4": 0.02, "Si5": 1.83, "H6": -0.66}, "work_function_eV": {"clean": 4.84, "with_it": 4.63}, "d_band_centre_of_the_bonded_atoms_when_clean_eV": -2.06, "largest_move_of_a_slab_atom_Å": 0.14, "wavenumbers_cm-1": "57 100 173 183 215 304 508 646 692 715 878 1218 1390 1394 2031 2925 3000 3013", "poses_and_their_eV_above_it_on_the_structures_mesh": [["Si to 2 Rh", 0.0], ["Si to 2 Rh", 0.02], ["Si to 2 Rh and 1 Si; H to 1 Rh", 0.21], ["Si to 1 Rh and 1 Si", 0.39]], "structure_Å": "C1 0.00 0.00 2.66; H2 0.83 -0.51 3.19; H3 0.38 0.93 2.22; H4 -0.77 0.25 3.41; Si5 -0.71 -1.14 1.35; H6 -1.19 -2.39 2.06; Rh(s) 0.50 -1.44 -0.67; Rh(s) -2.11 -0.44 -0.44"}, "run_times": ["a search for a fragment's poses with the learned potential PET-MAD (102 atoms): 222 s on 16 vCPUs (AMD EPYC).", "relaxations with a learned potential, and not DFT (102 atoms): 19 s on one shared H100.", "rev-vdW-DF2 relaxation of a slab, 6 runs (96 to 102 atoms): 34 to 158 s each on 16 vCPUs (AMD EPYC).", "rev-vdW-DF2 single point on a slab, with a search for lower electronic states, 3 runs (96 to 102 atoms): 30 to 467 s each on 16 vCPUs (AMD EPYC).", "r²SCAN+rVV10 single point on a slab, with a search for lower electronic states, 2 runs (96 to 102 atoms): 131 to 138 s each on 16 vCPUs (AMD EPYC).", "optB88-vdW single point on a slab, with a search for lower electronic states, 2 runs (96 to 102 atoms): 26 to 39 s each on 16 vCPUs (AMD EPYC).", "RPBE single point on a slab, with a search for lower electronic states, 2 runs (96 to 102 atoms): 19 to 58 s each on 16 vCPUs (AMD EPYC).", "rev-vdW-DF2 force constants of an adsorbate by finite differences in the DFT code (102 atoms): 630 s on 16 vCPUs (AMD EPYC)."]}